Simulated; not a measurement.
{"formula": "Sc5NiZn4", "space_group": "P4/mmm", "property": "surface energy and work function", "of": {"face": "(0 0 1)", "terminations": ["Sc, with Ni at 1.50 Å beneath it as cut", "Zn, with Sc at 1.68 Å, Zn at 3.38 Å, Sc at 5.07 Å, Zn at 6.76 Å, Sc at 8.45 Å and Zn at 10.14 Å beneath it as cut"]}, "method": {"name": "r²SCAN on a slab", "program": "dft", "known_error": "In our r²SCAN tests, work functions were 0.2 eV too low on average and up to 0.7 (37 faces of 16 crystals), and five elements' mean surface energies within 21% of measurement; compounds' are untested."}, "notes": ["The slab has no spin, so any moment that Ni would take up at the face is left out.", "The surface stress is rough: in our test on one face of a metal, it went from 0.8 to 1.9 N/m with the mesh and the thickness.", "The cut breaks 37.1 Sc–Zn (2.88 Å), 9.3 Ni–Zn (3.22 Å) and 9.3 Sc–Sc (3.39 Å) bonds per nm², for the two new faces together.", "The slab's two sides differ, so its energy and stress are their means, and any pair of numbers is in the order of the terminations.", "The slab is bare and stoichiometric. A learned potential (PET-OMat) chose its cut and starting positions, from which r²SCAN relaxed it, with its middle held. A reconstruction may have been missed, and no other thickness was tried."], "values": {"mean_surface_energy_J_per_m2": 1.52, "work_function_eV": [3.24, 4.2], "mean_tensile_surface_stress_averaged_over_directions_N_per_m": 1.6, "outer_atoms_move_out_from_slab_middle_A": [{"Sc": -0.08}, {"Zn": 0.03}]}, "structure": {"cell": {"a": 3.283, "c": 16.571}, "sites": [["Sc", "1a", 0, 0, 0], ["Sc", "2g", 0, 0, 0.2043], ["Sc", "2g", 0, 0, 0.4092], ["Ni", "1d", 0.5, 0.5, 0.5], ["Zn", "2h", 0.5, 0.5, 0.1022], ["Zn", "2h", 0.5, 0.5, 0.306]], "relaxed_in": "r²SCAN", "starting_structure": "a calculated one from the Alexandria database", "slab": {"atoms": 10, "thickness_A": 16.6, "surface_cell": {"a": 3.28, "b": 3.28, "gamma": 90.0}}}, "ground_state": {"method": "r²SCAN", "program": "dft", "energy_above_hull_meV_per_atom": 3, "magnetic_order": "none"}, "run_times": {"this_property": ["The learned potential PET-OMat, first guess at the structure, which DFT may not use (10 atoms): 11 s on 4 vCPUs (Intel Xeon).", "The learned potential PET-OMat, screening and relaxations of candidate slabs, 3 runs (at most 112 atoms): from 36 s (1 face) to 2.7 min (15 faces) on 16 vCPUs, summing to 4.0 min.", "r²SCAN relaxation in a fixed cell, 3 runs (cell with vacuum): from 7 s (10 atoms, 121 k-points, 4 steps) to 2.8 min (50 atoms, 22 k-points, 5 steps) on 16 vCPUs, summing to 3.7 min.", "r²SCAN single point, 5 runs: from 8 s (10 atoms, 1,156 k-points) to 1.7 min (40 atoms, 68 k-points, cell with vacuum) on 16 vCPUs, summing to 4.2 min.", "r²SCAN single point (10 atoms, 289 k-points, cell with vacuum): 97 s on 4 vCPUs (Intel Xeon).", "Together these used 3.3 vCPU-hours.", "These runs were for 3 cuts of its faces together."]}}